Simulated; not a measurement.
{"formula": "IrSbTe", "space_group": "P2_13", "property": "point defect", "of": {"defect": "I on Te's site"}, "method": {"name": "HSE06 supercell at one k-point, with the atoms held where r²SCAN left them after a search in PBEsol, and corrected for its size", "program": "VASP 6.6.1, with our DFT code for the band gap and the permittivities, and pydefect 0.10.1 for the correction", "known_error": "Twenty donors' levels were 0.13 eV from measured ones on average, but the eight deeper than 0.1 eV were 0.3 off and the worst 1.2."}, "notes": ["Charges from +1 to −1 were calculated, in a supercell of 48 atoms whose images lie 11.2 Å apart. There, at one mean-value k-point, away from Γ, VASP relaxed eight defect structures with PBEsol, and then, with r²SCAN, the best at each charge that the defect held. A relaxation stops, often at its first step in the second functional, once it is predicted to gain under 4 meV more in the first or 8 meV in the second, and that gain is counted. One that runs out of steps may have up to 50 meV left. The size correction (after Kumagai and Oba) uses a static permittivity of 23.", "Only the nearest neighbours are listed, so longer bonds may be left out.", "A shallow level's depth isn't the hybrid's own, since the model takes its mass and permittivity from the study in r²SCAN."], "caution": "Some of these results are doubtful; see the notes after them.", "structure": {"cell": {"a": 6.448}, "sites": [["Ir", "4a", 0.0021, 0.0021, 0.0021], ["Sb", "4a", 0.6268, 0.6268, 0.6268], ["Te", "4a", 0.3749, 0.3749, 0.3749]], "relaxed_in": "r²SCAN", "starting_structure": "a calculated one from the Materials Project"}, "values": {"host_band_gap_eV": 1.26, "stable_charges": [1, 0], "further_charges_may_be_stable": true, "transition_levels": [{"charges": "+1/0", "above_valence_band_eV": 1.23, "below_conduction_band_eV": 0.03, "kind": "shallow donor"}]}, "ground_state": {"method": "r²SCAN", "program": "our DFT code", "energy_above_hull_meV_per_atom": 0, "magnetic_order": "none"}, "notes_on_the_results": {"notes": ["VASP then ran HSE06 on two of the defect's structures and on the perfect cell, with the atoms held. Those are the states that were stable in r²SCAN or might become so, and the hybrid hasn't tested any other charge. The valence-band top is the perfect cell's highest level, moved by r²SCAN's step from its k-point to the true top, and the gap of 1.3 eV is HSE06's by our DFT code. These values leave out spin–orbit coupling, which narrows the ground state's gap by 0.03 eV.", "As the Fermi level rises through the gap, the defect's charge goes from +1 to 0. (+1/0) is shallow: no deeper state of its electron was found, and a hydrogen-like model with a calculated band mass of 1.1 free-electron masses binds it by roughly 0.028 eV. No negative state was found to be stable in the gap.", "Counting from the valence-band top, the study from r²SCAN's energies, in the same gap, has (+1/0) shallow, about 0.028 eV from the conduction-band bottom by a hydrogen-like model.", "At a charge of +1, it has 3 Ir at 2.71 Å and 1 Sb at 2.92 Å, where Te had 3 Ir at 2.69 Å and 1 Sb at 2.81 Å.", "In HSE06 some of the charge is in a band at a charge of 0, so that state is left out.", "This method can miss carriers that trap themselves on low-spin Co in its oxides, so it may miss one on Ir here, and a shallow level may in truth be deep. At a charge of −1 the extra electrons spread widely from each of the search's usual starting structures that settled in PBEsol, whose conduction band lies too low. So four distorted starting structures were relaxed again at a k-point where that band lies 0.11 eV higher. None gave a settled structure with those electrons localised in the gap. A DX centre isn't ruled out.", "These further numbers aren't settled. A state at a charge of 0 isn't counted, since some of the charge is in a band. If it is counted, then by HSE06's own states, at +1 and 0, (+1/0) lies 0.03 eV below the conduction-band bottom. The energy of so spread an electron depends on the cell. At its one k-point, the perfect crystal's lowest empty level lies 0.24 eV above the conduction-band bottom, and the electron gains up to 0.12 eV by exchange with itself.", "Another form of this crystal is 4 meV per atom lower, so this one may be unstable to a distortion that this supercell can't hold.", "The remaining notes are on the crystal's structure and ground state.", "Without spin–orbit coupling, a narrow gap in r²SCAN of a compound of Sb, Te, Hg or Tl can be too wide as well as too narrow."]}, "run_times": {"this_property": ["Our DFT code, r²SCAN single point (12 atoms, 32 k-points): 9 s on 4 vCPUs (AMD EPYC).", "Our DFT code, HSE06 single point with band energies (12 atoms, 54 k-points, bands at 3 k-points): 92 s on 16 vCPUs (AMD EPYC).", "Our DFT code, r²SCAN single point with band energies (12 atoms, 5×5×5 k-mesh, bands at 4 k-points): 13 s on 4 vCPUs (AMD EPYC).", "Our DFT code, r²SCAN DFPT Γ-point phonons, permittivity and Born charges with their ground state (12 atoms, 5×5×5 k-mesh, further k-points of its own for the field's response): 53 s on 16 vCPUs (AMD EPYC).", "pydefect, finite-size charge corrections, 8 runs: 2 to 3 s each on 4 vCPUs, summing to 22 s.", "Its runs, timed or not, include those on the perfect crystal, and the semilocal search for the defect's structures."]}}